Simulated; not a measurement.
{"formula": "Ta4AlC2P", "space_group": "P-6m2", "property": "electric field gradients and quadrupole couplings", "method": {"name": "r²SCAN", "program": "dft", "known_error": "In our tests on 74 crystals, 83 quadrupole couplings of various elements lay typically 10% from the measured ones, and within 25% four times in five, though small ones can be far off."}, "notes": ["The gradients are for atoms at rest. Vzz is the tensor's principal value of largest size. A coupling is the size of eQVzz/h, for the isotope's tabulated quadrupole moment Q (Stone, IAEA, INDC(NDS)-0833, 2021). A site's number counts its element's sites in the structure's order.", "Spin–orbit coupling is left out, which can move the gradients at and beside Ta. In our tests it moved some heavy elements' by next to nothing, and Bi's in Bi₂Se₃ by over half."], "caution": "Some of these results are doubtful; see the notes after them.", "structure": {"cell": {"a": 3.193, "c": 12.629}, "sites": [["Ta", "2g", 0, 0, 0.3617], ["Ta", "2h", "1/3", "2/3", 0.1729], ["Al", "1a", 0, 0, 0], ["C", "2i", "2/3", "1/3", 0.2647], ["P", "1d", "1/3", "2/3", 0.5]], "relaxed_in": "r²SCAN", "starting_structure": "a calculated one from the Open Quantum Materials Database"}, "values": {"sites": {"Ta1": {"Vzz_1e21_V_per_m2": -1.26, "asymmetry": 0.0, "isotope": "181Ta", "quadrupole_coupling_size_MHz": 96.6, "highest_NQR_line_MHz": 20.7}, "Ta2": {"Vzz_1e21_V_per_m2": 7.95, "asymmetry": 0.0, "isotope": "181Ta", "quadrupole_coupling_size_MHz": 610, "highest_NQR_line_MHz": 131}, "Al": {"Vzz_1e21_V_per_m2": -4.22, "asymmetry": 0.0, "Vzz_axis": "along c", "isotope": "27Al", "quadrupole_coupling_size_MHz": 15.0, "highest_NQR_line_MHz": 4.49}, "C": {"Vzz_1e21_V_per_m2": 0.2, "asymmetry": 0.0}, "P": {"Vzz_1e21_V_per_m2": -0.34, "asymmetry": 0.0}}}, "ground_state": {"method": "r²SCAN", "program": "dft", "energy_above_hull_meV_per_atom": 58, "magnetic_order": "none"}, "notes_on_the_results": {"notes": ["By Löwdin's projections, Al's p orbital along the axis of Vzz holds 0.99 electrons, and the two across it 0.68 each on average. These counts move charge from anions to cations, so they compare only between sites with like neighbours, and to about 0.03 electron. In our tests such counts followed large changes of a gradient, but not always those of about 10%.", "At Ta1, Ta2, C and P, a coarser mesh of k-points may change the gradient by up to a quarter, or by 0.04 × 10²¹ V/m² where it is small."]}, "run_times": {"this_property": ["r²SCAN single point with electric field gradients (8 atoms, 4,732 k-points): 14 s on 16 vCPUs (AMD EPYC).", "r²SCAN single point with electric field gradients (8 atoms, 2,000 k-points): 23 s on 4 vCPUs (AMD EPYC).", "r²SCAN single point (8 atoms, 1,024 k-points): 20 s on 4 vCPUs (AMD EPYC).", "Together these used 6.6 vCPU-minutes."]}}